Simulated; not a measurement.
{"material": "amorphous Ti₃₉Ta₃₇Zr₂₄ oxide", "nominal_atomic_percent": {"O": 68.6, "Ta": 11.62, "Ti": 12.24, "Zr": 7.54}, "how_its_cells_were_made": "The learned potential PET-MAD-S 1.6 cooled 6 melts of about 102 atoms (starting temperature 4000 to 4400 K) at 87 to 97 K/ps, with its pressure corrected to DFT's, to 45% of their starting temperature, and then to 300 K in a few ps. VASP, in r²SCAN+rVV10 without spin, then relaxed each glass's atoms and volume at 0 K. Springs kept the hot anions from pairing. So fast a quench leaves more disorder than a real glass has, and the composition may really crystallise or unmix.", "cell": "Number 2 of 6. One cell's values scatter about the glass's.", "atoms_in_the_cell": {"O": 70, "Ta": 12, "Ti": 13, "Zr": 7}, "structure": {"method": "A learned potential's quench, last relaxed in r²SCAN+rVV10 by our DFT code.", "cubic_cell_side_angstrom": 11.007, "positions_angstrom": {"O": [[9.77, 11.0, 8.24], [10.3, 9.38, 0.46], [3.57, 8.6, 7.02], [7.82, 8.89, 10.51], [0.84, 4.72, 9.32], [1.18, 4.51, 5.72], [3.32, 1.66, 5.46], [2.57, 3.33, 7.51], [1.07, 2.15, 9.35], [2.7, 3.13, 0.05], [10.16, 0.94, 0.94], [10.26, 4.62, 2.3], [2.17, 8.92, 0.8], [2.47, 8.92, 9.36], [1.1, 10.21, 6.98], [10.57, 9.64, 3.43], [8.79, 6.92, 1.29], [5.0, 3.76, 6.84], [1.7, 6.57, 7.59], [3.81, 4.96, 8.99], [2.69, 0.65, 8.0], [8.17, 5.53, 3.75], [4.78, 0.16, 3.26], [7.81, 3.25, 1.85], [5.96, 1.24, 0.82], [9.83, 9.6, 6.0], [8.28, 1.5, 6.6], [8.02, 0.94, 10.17], [9.95, 1.98, 3.29], [6.18, 6.63, 0.74], [0.72, 10.74, 9.89], [5.48, 4.96, 2.81], [5.01, 6.41, 7.16], [6.9, 3.08, 8.56], [0.68, 2.96, 1.2], [4.97, 8.86, 9.2], [5.4, 8.56, 5.51], [3.21, 0.47, 0.04], [3.38, 7.7, 2.92], [5.66, 1.25, 6.86], [9.32, 6.4, 9.7], [1.71, 2.93, 3.66], [7.12, 9.44, 7.52], [10.37, 6.51, 4.6], [6.7, 7.02, 8.83], [1.32, 8.13, 5.57], [6.76, 3.11, 4.7], [9.52, 3.96, 5.34], [10.22, 6.09, 7.07], [0.13, 8.33, 8.68], [2.91, 5.25, 1.78], [7.95, 7.39, 5.53], [7.26, 4.98, 10.15], [5.03, 9.58, 0.82], [0.85, 6.98, 10.67], [3.62, 2.27, 2.13], [7.42, 4.84, 6.83], [0.62, 0.67, 4.54], [1.43, 0.45, 2.14], [0.6, 7.02, 2.34], [4.46, 2.19, 9.28], [9.28, 3.22, 10.75], [3.75, 7.01, 0.22], [7.96, 10.71, 1.7], [5.29, 3.86, 0.31], [2.89, 6.3, 5.26], [7.63, 10.45, 5.07], [6.55, 8.91, 3.0], [0.18, 1.88, 6.8], [2.49, 9.99, 4.42]], "Ta": [[0.03, 6.42, 9.03], [9.78, 2.91, 1.52], [7.67, 6.92, 10.59], [9.9, 6.37, 2.68], [8.47, 10.59, 6.91], [0.49, 9.82, 5.13], [8.79, 5.68, 5.8], [4.34, 1.95, 0.13], [6.0, 10.48, 2.05], [8.74, 10.46, 0.04], [3.84, 1.83, 7.28], [6.84, 2.7, 6.6]], "Ti": [[4.86, 5.45, 1.15], [3.84, 8.74, 10.66], [5.58, 8.23, 7.67], [7.02, 4.17, 3.28], [0.83, 6.23, 5.82], [2.31, 7.2, 1.61], [0.59, 0.73, 8.13], [2.31, 3.75, 9.32], [0.76, 8.89, 10.49], [10.74, 0.31, 2.74], [7.04, 8.81, 4.75], [1.9, 8.62, 7.67], [2.28, 3.54, 2.05]], "Zr": [[5.99, 5.07, 8.5], [3.48, 8.24, 4.87], [1.3, 1.18, 0.1], [0.11, 2.8, 5.09], [2.89, 0.93, 3.7], [3.42, 5.16, 6.85], [7.33, 2.88, 10.55]]}}, "density": {"method": "The volume that VASP's r²SCAN+rVV10 gave after the learned potential's quench.", "known_error": "It was 4% from the measured density (root mean square) in 45 oxide glasses and dense films.", "g_per_cm3": 5.67}, "thermal_conductivity": {"method": "Calculated by the harmonic theory of Allen and Feldman, in r²SCAN+rVV10 without spin, by our plane-wave PAW DFT code. That relaxed the cell's atoms again at its volume, to 0.003 eV/Å, and found its force constants by perturbation theory, at 500 eV and Γ. They were interpolated to 4×4×4 wavevectors, with the long-ranged forces of the Born charges. A mode's diffusivity sums its couplings to the others by the heat flux, and we gave that sum's delta function a Gaussian's standard deviation of 1.1 meV, which is four spacings of the lower half of the modes. The modes have Bose–Einstein statistics, and the structure is frozen at every temperature. Anharmonicity, the long free paths of sound waves, any electrons' heat and a film's interfaces are left out.", "known_error": "It usually reads low, and it failed its check on films. For about 55 bulk oxide glasses at room temperature, it gave a median 0.8 of the measured value, and 0.65 to 1.1 for eight in ten. About a quarter of those were measured as diffusivities, which we multiplied by our own heat capacities. For 19 oxide and nitride films the median was 0.8 too, but that range was 0.5 to 1.6, and it predicted the changes between one laboratory's films no better than assuming none. In–Zn and In–Ga–Zn oxides read 0.45 to 0.75, and no oxide of Hf or Zr could be checked. Other temperatures are nearly unchecked, and the cold values can be much lower still, as Si₃N₄'s was at 100 K.", "at_300_k_w_per_m_k": 0.798, "along_x_y_and_z_at_300_k_w_per_m_k": [0.844, 0.758, 0.793], "by_temperature_w_per_m_k": {"100 K": 0.384, "150 K": 0.542, "200 K": 0.655, "250 K": 0.738, "300 K": 0.798, "400 K": 0.876, "500 K": 0.921, "600 K": 0.949}}, "dielectric_response": {"method": "Perturbation theory in r²SCAN+rVV10 by our DFT code, on a shifted 2×2×2 mesh, with the ions' part from the harmonic modes at Γ. One soft mode can dominate that part in a cell.", "known_error": "These weren't themselves checked against measurements. In 356 oxide cells both constants were a median 2% above those of a method in VASP, whose static constant erred by about 25% against measured oxides. That one was 1.6 to 1.8 times too high for five of nine films with much La or Zr, and only 0.4 to 0.6 of the four highest measured constants, those of Nb₂O₅, SrTa₂O₆, LaLuO₃ and a bismuth borate.", "electronic_dielectric_constant": 4.67, "static_dielectric_constant": 21.0, "mean_born_charges_e": {"O": -2.57, "Ta": 6.43, "Ti": 5.01, "Zr": 5.38}}, "run_times": ["r²SCAN+rVV10 relaxation, perturbation theory with a field and Allen–Feldman sums in our DFT code (102 atoms): 629 s on 16 vCPUs (AMD EPYC)."]}